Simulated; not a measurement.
{"formula": "TiCuSiP", "space_group": "P4/nmm", "property": "optical response and colour of a metal", "method": {"name": "r²SCAN", "program": "dft", "known_error": "In our tests on 21 metals, its reflectance near 633 nm missed the measured one by 4 percentage points in the median, but by 19 to 28 in copper, TiN and AuAl₂, and in an earlier test by 38 in VN."}, "notes": ["The spectrum is that of independent particles, without local fields or spin–orbit coupling. The free electrons' damping isn't calculated, but taken as 0.1 eV. The transitions between bands are smeared by 0.1 eV, and their lifetimes, which would smooth peaks and dips, are left out.", "A reflectance is a flat surface's at normal incidence, and the colour is that of its mirror reflection in daylight. They and ε are means over polarisations. The film is free-standing and has that mean ε, and the sunlight is AM1.5G. The sphere is far smaller than the wavelength, and a value for a range is a mean over photon energy.", "r²SCAN puts the filled d bands of Cu too high, so any transitions from them begin too low, in a true metal by some tenths of an eV.", "The lowest plasmon is taken as the first energy at which ε₁ rises through zero with an ε₂ under 2, or under 5 if that zero is sharp. The strongest peak of energy loss can lie far higher. Over 8 eV ε₁ often grazes zero, so the plasmon can be many eV wide, and another zero could have counted. Its energy hasn't been tested against measurement."], "values": {"unscreened_plasma_energy_of_free_electrons_eV": 3.0, "least_unscreened_plasma_energy_over_polarisations_eV": 2.17, "polarisation_of_plasmon_and_onset": "across c", "lowest_plasmon_eV": 19.29, "interband_onset_eV": null, "reflectance_percent": {"450 nm": 48, "550 nm": 49, "633 nm": 50, "650 nm": 51}, "permittivity_at_633_nm": {"ε1": 5.2, "ε2": 21}, "interband_ε2": {"0.5 eV": 39, "0.75 eV": 34, "1 eV": 30, "1.25 eV": 29, "1.5 eV": 28, "2 eV": 20, "3 eV": 17, "5 eV": 14}, "colour_CIELAB": {"L*": 76, "a*": 0, "b*": 1, "C*": 1}, "sunlight_absorbed_by_an_opaque_piece_percent": 47, "daylight_through_a_10_nm_film_percent": 23, "width_of_hyperbolic_range_eV": 0.0, "absorption_of_a_small_sphere_in_water_um2_per_um3": {"400 to 700 nm": 12, "700 to 1350 nm": 4.4}, "mean_interband_ε2_from_800_to_2500_nm": 31}, "structure": {"origin_choice": 2, "cell": {"a": 3.47, "c": 9.051}, "sites": [["Ti", "2c", 0.25, 0.25, 0.2762], ["Cu", "2a", 0.75, 0.25, 0], ["Si", "2b", 0.75, 0.25, 0.5], ["P", "2c", 0.25, 0.25, 0.8174]], "relaxed_in": "r²SCAN", "starting_structure": "a calculated one from the Alexandria database"}, "ground_state": {"method": "r²SCAN", "program": "dft", "energy_above_hull_meV_per_atom": 70, "magnetic_order": "none"}, "notes_on_the_results": {"notes": ["The free electrons' plasma energy is 3.00 eV (3.3 across c and 2.2 along c). The plasmon is given for light polarised across c, where the crystal conducts best. That polarisation's ε₁ first rises through zero at 0.60 eV, but with an ε₂ of 51 that is too damped to count as a plasmon. The lowest zero that is sharp, or has little loss, is the plasmon at 19.29 eV.", "Up to 8 eV, the mean ε₂ of the transitions between bands has a local peak of 39 at 0.5 eV. For light polarised across c, the ε₂ of the transitions between bands is already over 1 at 0.3 eV, the lowest energy that is looked at, so no onset is given. A clear window, in which it stays under 1 just above the plasmon, is looked for only where the plasmon lies under 5 eV.", "At 633 nm, depending on the polarisation, it reflects 47% across c and 56% along c, a contrast of 9 points.", "The absorption of a small sphere of it in water has no strong, clear peak between 0.5 and 5 eV, but rises to 37 μm² per μm³ by 5 eV. The sphere's plasmon needs ε₁ near −3.5 and a small ε₂.", "From 0.31 eV to 0.59 eV, ε₁ is negative for one polarisation and positive for another, and that is the widest of several such stretches. But to count as hyperbolic it has to be larger in size than ε₂ in both, and no such range is 0.05 eV wide. Within that stretch it comes nearest at 0.34 eV, where ε is −22 + 72i across c and 7.4 + 20i along c."]}, "run_times": {"this_property": ["r²SCAN single point with independent-particle optics (8 atoms, 588 k-points, 147-point k-mesh for the optics, 86 bands, k·p interpolation between the k-points): 27 s on 4 vCPUs (Intel Xeon)."]}}